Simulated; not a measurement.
{"formula": "Pb4MgTiNb2O12", "space_group": "Pmm2", "property": "orbital make-up of the electronic states", "method": {"name": "r²SCAN, with Löwdin's projections of the states", "program": "our DFT code", "known_error": "In our tests on 61 crystals, our DFT code and VASP agreed within 0.05 eV on a centre and 1 point on a share nine times in ten, but another choice of orbitals often changes a share by 10 to 60% of itself, and typically moves a centre by 0.1 eV, or by 0.3 for an early metal's d and 0.7 for a metal's p."}, "notes": ["Our DFT code projects the states on free atoms' orbitals, made orthogonal by Löwdin's method, and our own script averages over energy, so counts and shares are approximate.", "A shell's centre is the mean energy of the middle 80% of its filled states, over all its element's atoms, and its marks are the means around their 10% and 90% points. Its count includes its share of the bonds, so a formally empty shell has one too.", "What a shell has below the lowest energy that is counted, as in the 2s bands of N, O and F, is left out, so its count can be short.", "Energies are from the valence-band top, and states are counted down to −12 eV, or −17 for Pb 6s. A shell may have gaps between its marks, so its centre is a mean and needn't be a level. Weight in a distant band can pull a mark far out, and the centre too.", "The shares of the highest filled and the lowest empty state are means over any states that are degenerate with them. Those within 0.3 eV can differ, since a flatter band nearby can outweigh that state.", "The rest of the states lies in shells that aren't named, such as most elements' outer s, or in no orbital, as between the atoms. Most metals' empty p shells aren't projected on, so their neighbours' counts and shares take in part of that weight.", "These states are calculated without spin–orbit coupling, which would split Pb 6p.", "The remaining notes are on the crystal's structure and ground state.", "The gap in r²SCAN is typically 20 to 30% too narrow, by our tests."], "structure": {"cell": {"a": 5.718, "b": 7.947, "c": 5.818}, "sites": [["Pb", "2g", 0, 0.2451, 0], ["Pb", "2h", 0.5, 0.2304, 0.4947], ["Mg", "1a", 0, 0, 0.4502], ["Ti", "1d", 0.5, 0.5, 0.9716], ["Nb", "1b", 0, 0.5, 0.4716], ["Nb", "1c", 0.5, 0, 0.947], ["O", "2e", 0.248, 0, 0.1648], ["O", "2e", 0.2705, 0, 0.6753], ["O", "2f", 0.2497, 0.5, 0.165], ["O", "2f", 0.2534, 0.5, 0.675], ["O", "2g", 0, 0.26, 0.4023], ["O", "2h", 0.5, 0.2539, 0.9184]], "relaxed_in": "r²SCAN", "starting_structure": "a calculated one from the Materials Project"}, "values": {"filled_shells": {"Pb 6s": {"electrons_per_atom": 1.9, "centre_eV": -5.54, "lower_mark_eV": -7.4, "upper_mark_eV": -0.8}, "Pb 6p": {"electrons_per_atom": 0.9, "centre_eV": -3.23, "lower_mark_eV": -4.9, "upper_mark_eV": -1.1}, "Ti 3d": {"electrons_per_atom": 2.0, "centre_eV": -3.47, "lower_mark_eV": -5.3, "upper_mark_eV": -1.7}, "Nb 4d": {"electrons_per_atom": 2.5, "centre_eV": -4.04, "lower_mark_eV": -6.1, "upper_mark_eV": -2.1}, "O 2p": {"electrons_per_atom": 4.9, "centre_eV": -2.55, "lower_mark_eV": -4.9, "upper_mark_eV": -0.9}}, "shares_within_0.3_eV_of_the_valence_band_top_percent": {"O 2p": 70, "Pb 6s": 23, "Pb 6p": 4, "Nb 4d": 1, "the rest": 2}, "shares_within_0.3_eV_of_the_conduction_band_bottom_percent": {"Ti 3d": 46, "Nb 4d": 32, "O 2p": 14, "Pb 6p": 5, "the rest": 3}, "shares_of_the_highest_filled_state_percent": {"O 2p": 70, "Pb 6s": 24, "Pb 6p": 4, "the rest": 1}, "shares_of_the_lowest_empty_state_percent": {"Nb 4d": 46, "Ti 3d": 36, "O 2p": 13, "Pb 6p": 4, "the rest": 1}}, "ground_state": {"method": "r²SCAN", "program": "our DFT code", "energy_above_hull_meV_per_atom": 19, "magnetic_order": "none"}, "notes_on_the_results": {"notes": ["The remaining notes are on the crystal's structure and ground state.", "Another structure of this formula, one from the Materials Project in space group Cc, lies 6 meV per atom below the crystal."]}, "run_times": {"this_property": ["Our DFT code, r²SCAN single point with density of states (20 atoms, 100 k-points, 700-point k-mesh for the density of states): 52 s on 16 vCPUs (AMD EPYC)."]}}